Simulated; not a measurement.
{"formula": "LuCo2", "space_group": "Fd-3m", "property": "Bader charges", "method": {"name": "r²SCAN, with Bader's analysis of the density", "program": "our DFT code", "known_error": "In our tests on over 100 crystals, our DFT code's and VASP's mean charges of an element differed by 0.01 e in the median, and by about 0.3 e at most, in perchlorates, where our DFT code's match a calculation with all the electrons."}, "notes": ["A Bader charge is not an oxidation state: in a salt it's usually smaller, and in an alloy it also counts how the atoms share the space.", "Our own script averages the atoms' charges, and gives any maximum of the density on a bond between two like atoms of a non-metal or metalloid to those atoms.", "Electrons between the atoms, as in an electride, count as an atom's unless the density has a maximum there.", "The remaining notes are on the crystal's structure and ground state.", "r²SCAN can give a metal moments that are too large, or that the real one lacks, and can choose the wrong order."], "structure": {"origin_choice": 2, "cell": {"a": 7.053}, "sites": [["Lu", "8a", 0.125, 0.125, 0.125], ["Co", "16d", 0.5, 0.5, 0.5]], "relaxed_in": "r²SCAN", "starting_structure": "a measured one from the Crystallography Open Database"}, "values": {"mean_charges_e": {"Lu": 1.4, "Co": -0.7}, "mean_basin_volumes_Å3": {"Lu": 13.9, "Co": 15.0}}, "ground_state": {"method": "r²SCAN", "program": "our DFT code", "energy_above_hull_meV_per_atom": 0, "magnetic_order": "ferromagnetic"}, "repeats": [{"of": "Bader's analysis", "report": ["The program critic2 divided VASP's r²SCAN density of our DFT code's structure among the atoms by Bader's method.", "Bader charges, in e, as each element's mean: Lu +1.41 and Co −0.70."]}], "run_times": {"this_property": ["Our DFT code, r²SCAN single point with Bader charges (6 atoms, 1,024 k-points, spin-polarised): 34 s on 4 vCPUs (AMD EPYC)."]}}